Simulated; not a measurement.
{"formula": "Ag2In2GeSe6", "space_group": "Cc", "property": "the gap in a hybrid whose exact exchange follows the crystal's screening at every distance", "method": {"name": "a range-separated dielectric-dependent hybrid, starting from the crystal as relaxed in r²SCAN+rVV10", "program": "dft", "run_in": "DD-RSH-CAM with spin–orbit coupling", "in_general": "DD-RSH-CAM (Chen et al., 2018, Phys. Rev. Materials 2, 073803) has full exact exchange at short range, and at long range a share 1/ε∞, by r²SCAN. Elements beyond Ni bring spin–orbit coupling, except beside some lanthanides. Zero-point motion is omitted. On 37 semiconductors without O or Cu, at measured cells, its mean error was 0.16 eV, and plain HSE06's 0.22. Many oxides' gaps are 0.5 to 1 eV too wide. The DFT code gives the permittivity, the screening and the levels. Our own scripts fit the range, and find the band edges, taking levels between the k-mesh's points from a like hybrid of shorter range."}, "structure": {"cell": {"a": 12.758, "b": 7.512, "c": 12.707, "beta": 109.69}, "sites": [["Ag", "4a", 0, 0.0906, 0], ["Ag", "4a", 0.2044, 0.2883, 0.6659], ["In", "4a", 0.0231, 0.4051, 0.3102], ["In", "4a", 0.3406, 0.0632, 0.0084], ["Ge", "4a", 0.2747, 0.2364, 0.2502], ["Se", "4a", 0.0135, 0.2612, 0.4942], ["Se", "4a", 0.1953, 0.0082, 0.8072], ["Se", "4a", 0.1967, 0.2666, 0.0567], ["Se", "4a", 0.2305, 0.4863, 0.3374], ["Se", "4a", 0.3941, 0.2347, 0.6217], ["Se", "4a", 0.4674, 0.2455, 0.2949]], "relaxed_in": "r²SCAN+rVV10", "starting_structure": "a measured one from the Crystallography Open Database"}, "values": {"band_gap_by_DD-RSH-CAM_in_eV": 1.7, "excess_of_the_least_direct_gap_over_the_band_gap_by_DD-RSH-CAM_in_eV": 0, "electronic_permittivity_by_r²SCAN": 7.6, "inverse_range_of_the_screening_in_Å⁻¹": 1.2}, "notes_on_the_results": {"notes": ["The DFT code calculated the crystal as relaxed in r²SCAN+rVV10, with no atom moved, and made its orbitals self-consistent in the dielectric-dependent hybrid DD-RSH-CAM. Here its share of exact exchange falls from 100% at short range to 13.2% at long range, and the rest is PBE's. The share is half way down when two electrons are 0.40 Å apart.", "The share at long range is the inverse of the electronic permittivity, which by perturbation theory in r²SCAN is 7.60, the mean of the principal values 7.24, 7.71 and 7.85.", "The inverse range, μ = 1.20 Å⁻¹, is fitted to the screening, as calculated at 1288 wavevectors in the random-phase approximation on r²SCAN's bands.", "Band gap in DD-RSH-CAM, with spin–orbit coupling: 1.70 eV, direct, at Γ. Without the coupling the band gap is 1.72 eV. The change that the coupling makes was found on a coarser k-mesh."]}, "run_times": {"this_calculation": ["r²SCAN DFPT permittivity and Born charges with their ground state (22 atoms, 75 k-points, further k-points of its own for the field's response): 9.4 min on 16 vCPUs (AMD EPYC).", "RPA@r²SCAN dielectric matrix at one q-point with its ground state (22 atoms, 2 k-points, 2,391 empty bands, 100 eV screening cutoff): 1.8 min on 16 vCPUs (AMD EPYC).", "DD-RSH-CAM single point (22 atoms, 30 k-points): 3.4 min on 32 vCPUs (AMD EPYC).", "DD-RSH-CAM single point (22 atoms, 9 k-points): 3.5 min on 16 vCPUs (Intel Xeon).", "DD-RSH-CAM's screened stand-in single point with band energies (22 atoms, 30 k-points, bands at 4 k-points): 5.9 min on 32 vCPUs (AMD EPYC).", "DD-RSH-CAM's screened stand-in single point with band energies (22 atoms, 9 k-points, bands at 5 k-points): 3.6 min on 16 vCPUs (AMD EPYC).", "r²SCAN+SOC single point with band energies (22 atoms, 24 k-points, with a search for the band edges over many further k-points): 1.8 min on 16 vCPUs (Intel Xeon).", "DD-RSH-CAM+SOC single point (22 atoms, 9 k-points): 9.9 min on 32 vCPUs (AMD EPYC).", "Together these used 16 vCPU-hours."]}}